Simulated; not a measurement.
{"film": "amorphous In–Ga oxide (In:Ga = 1:2)", "defect": "an oxygen vacancy", "method": "Plane-wave PAW DFT in VASP 6.6.1, with the potentials In_d, Ga_d_GW, Zn, O and H, at 450 eV, in a periodic amorphous cell of about 72 metal atoms, made self-consistent at the one k-point (¼, ¼, ¼). Each run begins with a rough one in PBEsol, which in a charged cell gives a BRMIX warning, as it starts from neutral atoms. Every run is a single point at a structure that r²SCAN relaxed in our DFT code, in a cell that a learned potential had quenched. A defect's structure is a minimum from a search about one site. It needn't be the lowest there, nor its charge the stable one. The cell has one defect for about 100 O, and a uniform background cancels any charge. Its O are matched to the perfect film's by the least movement, which also names any vacant site, and a distance from the defect is from the nearest of that site and its H. r²SCAN and LAK are meta-GGAs, and HSE06 is a screened hybrid. A quadrupole coupling, as NMR sees it, is C_Q = eQV_zz/h, where V_zz is the largest principal value in size of the electric field gradient at the nucleus, with the atoms at rest and no spin. η is that tensor's asymmetry, from 0 to 1, and near 1 the sign of C_Q means little. Q is 2.85783 for ²H, −25.58 for ¹⁷O, 772 for ¹¹⁵In, 107 for ⁷¹Ga and 122 for ⁶⁷Zn, in mb (Pyykkö, Mol. Phys. 116, 1328, 2018), the last good to 8%. The cores are frozen, so their polarisation is left out. The atoms described are any H, any hydroxyl's O, the nearest metal to any H on metal and, where electrons are trapped, the nearby metal or pair of metals whose spheres gain most s electrons in r²SCAN. Beside an H, those must also match the metals that hold the electrons in our DFT code. If that leaves no O or no metal, the most changed one is added, which is that within 4 Å whose 1s level the defect moves most, up or down. In, Ga and Zn count as bonded to O within 2.65, 2.35 and 2.5 Å, and to H within 2.45, 2.2 and 2.25, and H to O within 1.3.", "film's_making": "The film is modelled by 8 cubic, periodic and stoichiometric cells of 180 atoms, with no surface and no hydrogen of their own. A learned potential cooled each from a melt, at 10 K/ps from 1,900 to 700 K, at no pressure. r²SCAN relaxed the cells to zero pressure, though a cube keeps a shear stress of about 1 GPa, and aged them: it put a vacancy (neutral, and +2) or a proton at each O, or a hydride beside each metal atom, relaxed, undid that and relaxed again, and kept any form that was over 0.04 eV lower with no O–O or metal–metal bond. A wider search can still find lower ones. A sputtered or ALD film isn't made so, and its structure may differ.", "known_errors": "Against PySCF's r²SCAN with all electrons in 11 small molecules, the gradients at In, Ga and Zn were on average 10 to 12% too small with the usual potentials, and 2 to 4% with semicore ones, which free the next s and p shells. With either they were about 4% too small at O, and 3% too large at H. In four cells of amorphous InGaZnO₄, semicore potentials raised In's by 10%, Ga's by 9% and Zn's by 4%. No value here is corrected for that. In five defects' cells with the usual potentials, a cutoff of 600 eV or four k-points moved an element's in r²SCAN by under 1% on average. No larger cell was tried, and no second code has repeated a film.", "lab_check": "Against seven measured couplings of Zn, Ga and O in crystalline oxides and hydroxides, r²SCAN's median miss was 20%, which misses our bar of 15%, LAK's 20% and HSE06's 18%. r²SCAN's were 20 to 26% too small at three Ga, 43% at the one Zn, and up to 17% too large at three O. With semicore potentials, which we tried afterwards, its median miss was 18%. We found none at In or H, or in a film.", "series": "Quadrupole couplings: oxygen vacancies in amorphous In–Ga oxide (In:Ga = 1:2)", "cell": {"name": "cell 2, site 166", "atoms_with_no_defect": "In24 Ga48 O108", "side_Å": 13.1, "film's_density_g/cm³": 5.82}, "charge": "0", "metals_about_the_vacant_site_in_the_perfect_film": "Ga4", "atoms_within_4_Å_of_the_defect_or_described_below,_by_their_numbers_in_this_cell,_xyz_in_Å": "the vacant site: 0.00 0.00 0.00; Ga 56: -1.14 0.51 -1.34; Ga 51: 0.32 2.05 -0.17; O 95: -0.75 -1.33 -1.58; Ga 48: -0.09 -1.11 1.96; Ga 55: 0.99 -1.89 -0.93; O 103: 1.15 0.29 2.11; O 113: 0.58 -2.37 0.81; O 74: 2.13 1.64 -0.32; O 88: -1.88 -0.89 1.95; O 168: -0.39 2.42 1.52; O 107: 2.75 -1.26 -0.40; O 82: -2.99 0.40 -0.87; O 118: 1.57 -0.26 -2.73; Ga 42: 3.14 0.36 0.51; Ga 43: -3.16 0.06 0.99; O 108: -1.17 1.10 -3.19; Ga 31: 0.60 1.82 3.09; O 140: 0.07 3.55 -1.31; In 12: 2.86 1.33 -2.35; Ga 50: -1.24 -1.92 -3.26", "nuclei": [{"nucleus": "¹⁷O of atom 95", "is": "the most changed O within 4 Å", "neighbours_(and_how_many_O_each_metal_has)": "Ga at 1.85 Å (4 O), Ga at 1.90 Å (3 O), Ga at 1.93 Å (4 O)", "from_the_defect_Å": 2.2, "in_the_perfect_film": "Ga at 1.79 Å (4 O), Ga at 1.89 Å (5 O), Ga at 2.00 Å (6 O)", "moved_from_there_Å": 0.31, "in_the_perfect_film_in_r²SCAN": {"C_Q_MHz": 4.35, "η": 0.4}, "C_Q_MHz": {"r²SCAN": 5.79, "LAK": 5.48, "HSE06": 5.94}, "η": {"r²SCAN": 0.45, "LAK": 0.47, "HSE06": 0.45}}, {"nucleus": "⁷¹Ga of atom 56", "is": "a metal with a share of the trapped electrons", "neighbours": "O at 1.90, 1.92 and 1.94 Å; nearest metal Ga at 2.42 Å", "from_the_defect_Å": 1.83, "in_the_perfect_film": "O at 1.87, 1.89, 1.94, 1.95 and 1.96 Å; nearest metal Ga at 2.82 Å", "moved_from_there_Å": 0.2, "s_electrons_gained_in_r²SCAN": 0.17, "in_the_perfect_film_in_r²SCAN": {"C_Q_MHz": -11.0, "η": 0.51}, "C_Q_MHz": {"r²SCAN": -26.8, "LAK": -28.6, "HSE06": -28.0}, "η": {"r²SCAN": 0.25, "LAK": 0.23, "HSE06": 0.24}}, {"nucleus": "⁷¹Ga of atom 51", "is": "a metal with a share of the trapped electrons", "neighbours": "O at 1.86, 1.87 and 1.90 Å; nearest metal Ga at 2.42 Å", "from_the_defect_Å": 2.09, "in_the_perfect_film": "O at 1.81, 1.84, 1.88 and 1.89 Å; nearest metal Ga at 2.82 Å", "moved_from_there_Å": 0.59, "s_electrons_gained_in_r²SCAN": 0.06, "in_the_perfect_film_in_r²SCAN": {"C_Q_MHz": -22.6, "η": 0.56}, "C_Q_MHz": {"r²SCAN": 9.4, "LAK": 10.2, "HSE06": 9.9}, "η": {"r²SCAN": 0.2, "LAK": 0.14, "HSE06": 0.14}}], "other_atoms_within_4_Å": {"columns": "the atom (and its neighbours), its distance from the defect in Å, C_Q in MHz in the perfect film in r²SCAN, the same here in r²SCAN, LAK and HSE06, and η here in r²SCAN", "rows": ["Ga 48 (4 O, was 5 O) 2.26 9.1 17.9 18.0 18.6 0.50", "Ga 55 (4 O, was 6 O) 2.32 13.2 27.9 28.0 28.5 0.57", "O 103 (InGa2) 2.42 -3.16 3.95 3.83 3.99 0.67", "O 113 (Ga3) 2.57 5.26 6.27 5.89 6.44 0.02", "O 74 (InGa2) 2.70 4.97 5.16 4.82 5.39 0.66", "O 88 (Ga3) 2.85 6.54 6.97 6.55 7.14 0.55", "O 168 (InGa2) 2.89 5.87 6.09 5.68 6.34 0.08", "O 107 (InGa2) 3.05 5.07 5.53 5.27 5.69 0.24", "O 82 (InGa2) 3.14 5.37 4.22 3.96 4.41 0.37", "O 118 (In2Ga, was In2Ga2) 3.16 -1.50 -1.94 -1.85 -2.05 0.52", "Ga 42 (4 O) 3.20 20.3 -23.9 -24.1 -24.9 0.50", "Ga 43 (4 O) 3.31 9.6 -7.8 -7.8 -7.9 0.86", "O 108 (Ga3) 3.58 6.08 6.08 5.75 6.27 0.31", "Ga 31 (5 O) 3.64 -14.2 -15.8 -15.9 -16.4 0.81", "O 140 (InGa2, was Ga3) 3.78 4.90 5.95 5.59 6.22 0.19", "In 12 (5 O) 3.94 -250 -289 -287 -303 0.19", "Ga 50 (4 O) 3.98 -18.4 -12.2 -12.2 -12.8 0.73"]}, "run_times": ["r²SCAN ground state, with core levels and field gradients, in VASP, 2 runs (179 to 180 atoms): 684 to 780 s each on 16 vCPUs (AMD EPYC).", "LAK ground state, with core levels and field gradients, in VASP (179 atoms): 1,039 s on 16 vCPUs (AMD EPYC).", "HSE06 ground state, with core levels and field gradients, in VASP (179 atoms): 3,308 s on 16 vCPUs (Intel Xeon)."]}